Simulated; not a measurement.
{"formula": "Ti5NbIr2", "space_group": "P-4m2", "property": "Bader charges", "method": {"name": "r²SCAN, with Bader's analysis of the density", "program": "our DFT code", "known_error": "In our tests on over 100 crystals, our DFT code's and VASP's mean charges of an element differed by 0.01 e in the median, and by about 0.3 e at most, in perchlorates, where our DFT code's match a calculation with all the electrons."}, "notes": ["Sites are numbered by element in the order of the structure's list, and are given only where an element's atoms differ by 0.05 e or more.", "A Bader charge is not an oxidation state: in a salt it's usually smaller, and in an alloy it also counts how the atoms share the space.", "Our own script averages the atoms' charges, and gives any maximum of the density on a bond between two like atoms of a non-metal or metalloid to those atoms.", "Electrons between the atoms, as in an electride, count as an atom's unless the density has a maximum there.", "The values leave out spin–orbit coupling."], "caution": "The crystal's structure or ground state is in some doubt; see the notes after the results.", "values": {"mean_charges_e": {"Ti": 1.04, "Nb": 0.38, "Ir": -2.79}, "charges_of_unlike_sites_e": {"Ti1": 1.12, "Ti2": 1.02}, "mean_basin_volumes_Å3": {"Ti": 11.2, "Nb": 16.5, "Ir": 27.1}}, "structure": {"cell": {"a": 5.056, "c": 4.963}, "sites": [["Ti", "1a", 0, 0, 0], ["Ti", "4k", 0.2498, 0.5, 0.2465], ["Nb", "1d", 0, 0, 0.5], ["Ir", "2g", 0, 0.5, 0.7474]], "relaxed_in": "r²SCAN", "starting_structure": "a calculated one from the Open Quantum Materials Database"}, "ground_state": {"method": "r²SCAN", "program": "our DFT code", "energy_above_hull_meV_per_atom": 0, "magnetic_order": "antiferromagnetic", "kind_of_order_is_decided_in_this_method": false}, "notes_on_the_results": {"notes": ["The remaining notes are on the crystal's structure and ground state.", "The magnetic order is undecided, since the lowest states are too close to rank with confidence. DFT often gives a metal weak moments that the real one lacks, so this one's may not be real."]}, "run_times": {"this_property": ["Our DFT code, r²SCAN single point with Bader charges (16 atoms, 384 k-points, spin-polarised): 79 s on 16 vCPUs (AMD EPYC)."]}}